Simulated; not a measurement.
{"guest": "O", "face": "Ti₅Si₃(0001)", "about": "O on the face and between the atoms under it. That bears on whether it gathers at the face of a growing film of Ti5Si3, or is buried in it. The face was cut from the crystal with a = 7.44, c = 5.10 Å, with Si and Ti outermost. In r²SCAN+rVV10 a thinner clean slab has a lower magnetic state, which isn't used.", "coverage": "2 O atoms in the cell, or 4.2 on each nm². One goes under the face while the others stay on their sites.", "method": "Plane-wave PAW DFT in VASP 6.6.1, with its usual datasets at 450 eV. rev-vdW-DF2 made the structures, from the proposals of the learned potential PET-MAD. RPBE, BEEF-vdW and r²SCAN+rVV10 are single points on those, with all lengths scaled to each one's own lattice. The face is an ideal one, in a small cell with no other defect, and energies are electronic unless they say otherwise. The slab is Ti28Si18, 12.8 Å thick with its lowest 16 atoms held, in a cell of 0.48 nm² by 26.3 Å. Its k-mesh is 3×3 for structures and 5×5 for energies, which are extrapolated from a Gaussian smearing of 0.2 eV, and have a dipole correction. The slab's runs have no spin, and each state was tested for a magnet from one start in rev-vdW-DF2. Against rev-vdW-DF2's, lengths are +1.1% in RPBE, +0.2% in BEEF-vdW, +0.0% in r²SCAN+rVV10. A depth is measured from the surface that a ball of radius 4 Å traces as it rolls over the film's nuclei. An atom is on the face where that is negative, shallow down to 2.15 Å, and deep from there to 4.3 Å.", "search": "PET-MAD relaxed 64 layers on the lone atom's sites, and DFT 3 of them. The layer is the lowest whose atoms all stay apart and on the face. The atom that goes under is PET-MAD's most weakly bound, among those whose removal moves no other by over 0.9 Å, if there are any. PET-MAD relaxed 208 starts of that atom, on the face and under it, and found 19 minima that leave the other atoms on their sites. DFT relaxed the lowest few of each zone. A zone's state is the lowest that ended there. Any structure in which whole planes of the film had slid was set aside, even if lower, since these values are for the unfaulted film. PET-MAD then tried 23 bands between near minima, and 48 pushes of the atom. A top is the highest saddle that DFT converged on the lowest route that was found between two states, and was followed down on both sides. A route may begin at any site on the face whose depth is less than −0.8 Å, since moves along the face are taken to be easier. A lower state or route may exist, and a hop this near the face needn't have the bulk's barrier.", "known_errors": ["Our check against measurements, mostly quoted ones, had only lone atoms in pure metals, with no halogen and only two on a lattice site. It added the interstitials' zero-point energies. For the deepest H's energy against the enthalpy of solution in the bulk, in 14 cases (H), rev-vdW-DF2 was off by a mean 0.11 eV (24% of their mean size), and by 21% in the changes between them, which met our mark. The first figure is 42% in RPBE, 52% in BEEF-vdW and 23% in r²SCAN+rVV10. For the face's state against the deepest, beside the enthalpy of segregation, in 15 cases (C, S, Si and H), rev-vdW-DF2 was off by a mean 0.29 eV (23% of their mean size), and by 56% in the changes between them, which missed our mark. The first figure is 25% in RPBE, 25% in BEEF-vdW and 30% in r²SCAN+rVV10. Those on a lattice site were off by 0.70 eV (50%) and 0.75 eV (79%), against measurements that we had marked beforehand as weak.", "For the barriers against measured ones, most of which are of diffusion in the bulk and were set beside the inner hop's, in 15 cases (C, H, N and O), rev-vdW-DF2 was off by a mean 0.24 eV (18% of their mean size), and by 34% in the changes between them, which missed our mark. The first figure is 17% in RPBE, 19% in BEEF-vdW and 19% in r²SCAN+rVV10.", "In random samples, the differences between a case's states and tops moved by a mean 0.01 eV (1% of their mean size) and at most 0.10 eV, in 174 cases, with two more k-points each way in rev-vdW-DF2. Lone atoms' formation energies then moved by a mean 0.01 eV (1% of their mean size) and at most 0.14 eV, in 171 cases. The Bader charges' grid wasn't tested.", "Our DFT code, a second code with its own datasets, differed on the energies between states and tops by a mean 0.02 eV (1% of their mean size) and at most 0.14 eV, in 122 cases, and in r²SCAN+rVV10 by a mean 0.02 eV (1% of their mean size) and at most 0.15 eV, in 122 cases. It didn't repeat the formation energies.", "On lattice sites, a larger slab moved those differences in rev-vdW-DF2 by a mean 0.11 eV (13% of their mean size) and at most 0.53 eV, in 18 cases, and the formation energies by a mean 0.09 eV (5% of their mean size) and at most 0.59 eV, in 20 cases.", "Between the atoms, a larger slab moved those differences in rev-vdW-DF2 by a mean 0.08 eV (4% of their mean size) and at most 0.37 eV, in 9 cases, and the formation energies by a mean 0.05 eV (4% of their mean size) and at most 0.20 eV, in 9 cases.", "With three times the starts, on the same potential, 1 of 119 states and 1 of 15 tops were new or over 0.05 eV lower."], "states": {"on the face": {"mean_formation_energy_eV": {"from": "H2O less H2, in the gas", "rev-vdW-DF2": -2.23, "RPBE": -1.77, "BEEF-vdW": -2.04, "r²SCAN+rVV10": -2.28, "range": "0.51 eV, 25% of their mean size", "signs": "agree"}, "in_rev-vdW-DF2": {"depth_Å": -1.26, "height_over_the_clean_face's_outermost_atoms_Å": 0.65, "nearest_neighbours_Å": {"Si": [1.72], "Ti": [1.92, 2.13]}, "nearest_other_guest_Å": 3.36, "bader_charge_e": -1.39, "largest_move_of_a_film_atom_Å": 0.35, "strain_energy_of_the_film_without_its_guests_on_the_structures_mesh_eV": 0.67, "wavenumbers_cm-1": "270 454 535", "it_and_its_neighbours_Å": "O 0.00 0.00 0.65; Si 1.23 1.02 -0.01; Ti -1.56 0.84 -0.09; Ti 0.35 -1.20 -1.07; O -3.25 0.85 0.77"}}, "shallow": {"energy_over_that_on_the_face_eV": {"rev-vdW-DF2": -1.5, "RPBE": -1.05, "BEEF-vdW": -1.28, "r²SCAN+rVV10": -1.53, "range": "0.48 eV, 36% of their mean size", "signs": "agree"}, "in_rev-vdW-DF2": {"depth_Å": 1.01, "height_over_the_clean_face's_outermost_atoms_Å": -1.52, "nearest_neighbours_Å": {"Ti": [2.12, 2.12, 2.12, 2.15, 2.15, 2.15], "O": [2.44]}, "nearest_other_guest_Å": 2.44, "bader_charge_e": -1.35, "largest_move_of_a_film_atom_Å": 0.24, "strain_energy_of_the_film_without_its_guests_on_the_structures_mesh_eV": 0.54, "wavenumbers_cm-1": "395 397 475", "it_and_its_neighbours_Å": "O 0.00 0.00 -1.52; Ti 0.90 -1.56 -2.63; Ti 0.90 1.56 -2.63; Ti -1.81 0.00 -2.63; Ti -0.83 -1.44 -0.14; Ti 1.66 0.00 -0.14; Ti -0.83 1.44 -0.15; O 0.00 0.00 0.92"}}, "deep": {"energy_over_that_on_the_face_eV": {"rev-vdW-DF2": -2.38, "RPBE": -1.88, "BEEF-vdW": -2.14, "r²SCAN+rVV10": -2.41, "range": "0.53 eV, 24% of their mean size", "signs": "agree"}, "in_rev-vdW-DF2": {"depth_Å": 3.32, "height_over_the_clean_face's_outermost_atoms_Å": -3.86, "nearest_neighbours_Å": {"Ti": [2.16, 2.16, 2.16, 2.18, 2.18, 2.18]}, "nearest_other_guest_Å": 4.61, "bader_charge_e": -1.38, "largest_move_of_a_film_atom_Å": 0.2, "strain_energy_of_the_film_without_its_guests_on_the_structures_mesh_eV": 0.48, "wavenumbers_cm-1": "388 399 401", "it_and_its_neighbours_Å": "O 0.00 0.00 -3.86; Ti 0.89 -1.54 -2.64; Ti 0.89 1.54 -2.64; Ti -1.78 0.00 -2.64; Ti 1.79 0.00 -5.11; Ti -0.90 -1.55 -5.11; Ti -0.90 1.55 -5.11; O 0.00 0.00 0.74"}}}, "barriers": {"rates": "By transition-state theory for one atom, at kT/h over the highest in free energy of the top and the two states, with no tunnelling or count of equivalent paths. Only that atom vibrates, harmonically and as in rev-vdW-DF2, with modes under 50 cm⁻¹ raised to that. At a top it has the two modes across its own motion.", "°C": [200, 300, 400], "from the face to the shallow state": {"route": "PET-MAD's route has 4 saddles, of which DFT tried the highest 1. DFT tried the tops of 2 routes.", "inward": {"barrier_eV": {"rev-vdW-DF2": 1.2, "RPBE": 1.21, "BEEF-vdW": 1.24, "r²SCAN+rVV10": 1.3, "range": "0.10 eV, 8% of their mean size"}, "rev-vdW-DF2_zero_point_change_to_the_top_eV": -0.01, "rev-vdW-DF2_prefactor_at_300_°C_per_s": "5.7e+12", "log10_rate_constant_per_s": {"rev-vdW-DF2": [0.1, 2.3, 3.9], "RPBE": [-0.1, 2.2, 3.7], "BEEF-vdW": [-0.3, 2.0, 3.6], "r²SCAN+rVV10": [-1.0, 1.4, 3.1], "range": [1.1, 0.9, 0.8]}}, "outward": {"barrier_eV": {"rev-vdW-DF2": 2.7, "RPBE": 2.26, "BEEF-vdW": 2.52, "r²SCAN+rVV10": 2.83, "range": "0.57 eV, 22% of their mean size"}, "rev-vdW-DF2_zero_point_change_to_the_top_eV": -0.01, "rev-vdW-DF2_prefactor_at_300_°C_per_s": "6.4e+12", "log10_rate_constant_per_s": {"rev-vdW-DF2": [-15.9, -10.9, -7.3], "RPBE": [-11.2, -7.0, -4.0], "BEEF-vdW": [-13.9, -9.2, -5.9], "r²SCAN+rVV10": [-17.2, -12.0, -8.3], "range": [6.0, 5.0, 4.3]}}, "top_in_rev-vdW-DF2": {"depth_Å": -0.56, "height_over_the_clean_face's_outermost_atoms_Å": -0.02, "nearest_neighbours_Å": {"Ti": [1.8, 1.86, 2.02]}, "nearest_other_guest_Å": 2.41, "bader_charge_e": -1.21, "largest_move_of_a_film_atom_Å": 0.54, "strain_energy_of_the_film_without_its_guests_on_the_structures_mesh_eV": 1.0, "wavenumbers_cm-1": "370 753", "it_and_its_neighbours_Å": "O 0.00 0.00 -0.02; Ti -0.34 -1.75 -0.27; Ti -0.28 1.84 0.01; Ti 2.01 0.08 -0.19; O 1.41 1.57 1.15"}, "minima_on_its_two_sides_in_rev-vdW-DF2": {"outer": {"is": "with a further guest on another site", "depth_Å": -1.26, "eV_against_the_top_on_the_structures_mesh": -0.72}, "inner": {"is": "with a further guest on another site", "depth_Å": 0.76, "eV_against_the_top_on_the_structures_mesh": -2.34}}}, "from the shallow state to the deep state": {"route": "PET-MAD's route has 1 saddle.", "inward": {"barrier_eV": {"rev-vdW-DF2": 2.13, "RPBE": 1.87, "BEEF-vdW": 2.04, "r²SCAN+rVV10": 2.29, "range": "0.42 eV, 20% of their mean size"}, "rev-vdW-DF2_zero_point_change_to_the_top_eV": -0.01, "rev-vdW-DF2_prefactor_at_300_°C_per_s": "6.3e+12", "log10_rate_constant_per_s": {"rev-vdW-DF2": [-9.8, -5.8, -3.0], "RPBE": [-7.0, -3.5, -1.1], "BEEF-vdW": [-8.8, -5.0, -2.3], "r²SCAN+rVV10": [-11.5, -7.2, -4.2], "range": [4.5, 3.7, 3.1]}}, "outward": {"barrier_eV": {"rev-vdW-DF2": 3.01, "RPBE": 2.71, "BEEF-vdW": 2.9, "r²SCAN+rVV10": 3.18, "range": "0.47 eV, 16% of their mean size"}, "rev-vdW-DF2_zero_point_change_to_the_top_eV": -0.01, "rev-vdW-DF2_prefactor_at_300_°C_per_s": "5.7e+12", "log10_rate_constant_per_s": {"rev-vdW-DF2": [-19.2, -13.6, -9.7], "RPBE": [-16.0, -11.0, -7.4], "BEEF-vdW": [-18.1, -12.7, -8.9], "r²SCAN+rVV10": [-21.1, -15.1, -11.0], "range": [5.1, 4.1, 3.6]}}, "top_in_rev-vdW-DF2": {"depth_Å": 2.03, "height_over_the_clean_face's_outermost_atoms_Å": -2.49, "nearest_neighbours_Å": {"Ti": [1.9, 1.9, 1.9]}, "nearest_other_guest_Å": 3.24, "bader_charge_e": -1.26, "largest_move_of_a_film_atom_Å": 0.19, "strain_energy_of_the_film_without_its_guests_on_the_structures_mesh_eV": 0.55, "wavenumbers_cm-1": "509 517", "it_and_its_neighbours_Å": "O 0.00 0.00 -2.49; Ti 0.96 1.64 -2.54; Ti -1.90 -0.01 -2.54; Ti 0.95 -1.65 -2.54; O 0.01 -0.01 0.75"}, "minima_on_its_two_sides_in_rev-vdW-DF2": {"outer": {"is": "shallow", "depth_Å": 1.01, "eV_against_the_top_on_the_structures_mesh": -2.08}, "inner": {"is": "deep", "depth_Å": 3.32, "eV_against_the_top_on_the_structures_mesh": -2.97}}}}, "doubts": ["Some of these results are doubtful; see the notes after them."], "notes_on_the_results": {"doubts": ["The deep state may be a magnet, as its test with spin gave no usable energy."]}, "run_times": ["rev-vdW-DF2 single points on a crystal at several volumes in VASP (16 atoms): 1,258 s on 16 vCPUs (Intel Xeon).", "RPBE single points on a crystal at several volumes in VASP (16 atoms): 595 s on 16 vCPUs (AMD EPYC).", "BEEF-vdW single points on a crystal at several volumes in VASP (16 atoms): 1,285 s on 16 vCPUs (Intel Xeon).", "r²SCAN+rVV10 single points on a crystal at several volumes in VASP (16 atoms): 1,272 s on 16 vCPUs (Intel Xeon).", "a search with the learned potential PET-MAD, 9 runs (46 to 48 atoms): 5 to 1,169 s each on 16 vCPUs (AMD EPYC, Intel Xeon).", "rev-vdW-DF2 relaxation of a slab in VASP, with the learned potential PET-MAD choosing the steps, 11 runs (46 to 48 atoms): 613 to 1,427 s each on 16 vCPUs (AMD EPYC, Intel Xeon).", "rev-vdW-DF2 single point on a slab in VASP, with Bader's charges by critic2, 10 runs (46 to 48 atoms): 529 to 1,193 s each on 16 vCPUs (AMD EPYC, Intel Xeon).", "RPBE, BEEF-vdW and r²SCAN+rVV10 single points on a slab in VASP, 6 runs (46 to 48 atoms): 2,528 to 5,649 s each on 16 vCPUs (AMD EPYC).", "rev-vdW-DF2 test for spin in VASP (46 atoms): 6,282 s on 16 vCPUs (Intel Xeon).", "rev-vdW-DF2 test for spin, force constants of a guest, and single point without it in VASP, 6 runs (48 atoms): 2,051 to 6,049 s each on 16 vCPUs (AMD EPYC, Intel Xeon).", "rev-vdW-DF2 search for a saddle in VASP, with the learned potential PET-MAD choosing the steps, 3 runs (48 atoms): 919 to 1,854 s each on 16 vCPUs (AMD EPYC).", "rev-vdW-DF2 relaxations from a saddle's two sides in VASP, with the learned potential PET-MAD choosing the steps, 2 runs (48 atoms): 2,765 to 3,244 s each on 16 vCPUs (AMD EPYC, Intel Xeon).", "rev-vdW-DF2 relaxation of a molecule, and its single points in four functionals, in VASP, 2 runs (2 to 3 atoms): 132 to 209 s each on 16 vCPUs (AMD EPYC)."]}